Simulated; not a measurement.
{"formula": "RbK4At5", "space_group": "Immm", "property": "electric field gradients and quadrupole couplings", "method": {"name": "r²SCAN+rVV10", "program": "dft", "known_error": "In our tests on 74 crystals, 83 quadrupole couplings of various elements lay typically 10% from the measured ones, and within 25% four times in five, though small ones can be far off."}, "notes": ["The gradients are for atoms at rest. Vzz is the tensor's principal value of largest size. A coupling is the size of eQVzz/h, for the isotope's tabulated quadrupole moment Q (Stone, IAEA, INDC(NDS)-0833, 2021). A site's number counts its element's sites in the structure's order.", "Spin–orbit coupling is left out, which can move the gradients at and beside At. In our tests it moved some heavy elements' by next to nothing, and Bi's in Bi₂Se₃ by over half.", "We haven't compared a gradient at At1, At2 and At3 with measurement, so the known error doesn't cover it.", "The remaining notes are on the crystal's structure and ground state.", "Nearly all the compounds of At from which the hull is built are copies of like elements' compounds, so a missing competing phase is likelier than usual.", "Spin–orbit coupling, left out unless a result names it, is strong in At. In our r²SCAN tests it raised four astatides' formation energies by 0.2 eV per At atom, lowered KAtF₄'s by as much, and narrowed the astatides' gaps by up to 0.9 eV.", "The gap in r²SCAN+rVV10 is typically 20 to 30% too narrow, by our tests.", "With spin–orbit coupling a gap in r²SCAN+rVV10 is usually too narrow, so it needn't be nearer the real one than the gap without."], "caution": "Some of these results are doubtful; see the notes after them.", "structure": {"cell": {"a": 5.113, "b": 7.248, "c": 25.61}, "sites": [["Rb", "2a", 0, 0, 0], ["K", "4i", 0, 0, 0.2024], ["K", "4i", 0, 0, 0.3996], ["At", "2d", 0.5, 0, 0.5], ["At", "4j", 0.5, 0, 0.1046], ["At", "4j", 0.5, 0, 0.301]], "relaxed_in": "r²SCAN+rVV10", "starting_structure": "a guess, made by putting other elements into another crystal's structure, with its cell estimated from like compounds, by learned potentials and a fit to DFT's volumes"}, "values": {"sites": {"Rb": {"Vzz_1e21_V_per_m2": 0.72, "asymmetry": 0.95, "isotope": "87Rb", "quadrupole_coupling_size_MHz": 2.33, "highest_NQR_line_MHz": 1.33}, "K1": {"Vzz_1e21_V_per_m2": 0.168, "asymmetry": 0.48, "Vzz_axis": "along b (towards a neighbouring At)", "isotope": "39K", "quadrupole_coupling_size_MHz": 0.245, "highest_NQR_line_MHz": 0.127}, "K2": {"Vzz_1e21_V_per_m2": -0.038, "asymmetry": 0.95, "Vzz_axis": "along a", "isotope": "39K", "quadrupole_coupling_size_MHz": 0.056, "highest_NQR_line_MHz": 0.032}, "At1": {"Vzz_1e21_V_per_m2": -6.77, "asymmetry": 0.27}, "At2": {"Vzz_1e21_V_per_m2": 3.04, "asymmetry": 0.63}, "At3": {"Vzz_1e21_V_per_m2": -0.61, "asymmetry": 0.22}}}, "ground_state": {"method": "r²SCAN+rVV10", "program": "dft", "energy_above_hull_meV_per_atom": 1, "magnetic_order": "none"}, "notes_on_the_results": {"notes": ["Where the asymmetry is near 1, Vzz's sign and axis say little."]}, "run_times": {"this_property": ["r²SCAN+rVV10 single point with electric field gradients (10 atoms, 80 k-points): 52 s on 4 vCPUs (Intel Xeon)."]}}